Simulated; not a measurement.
{"film": "Ru", "face": "Ru(0001)", "precursor": "RuCl4", "co_reactants": ["Zn(C2H5)2"], "about": "A calculated cycle of thermal atomic layer deposition (ALD), in growth on one face of the film itself, so it says nothing of nucleation on another material. Its values are calculated, and use a measurement only where they say so. The precursor and the process may never have been tried, and volatility wasn't calculated. * marks an adsorbed species, (g) a gas and (s) a solid. Formulas show which atoms are joined, and no multiple bonds.", "caveat": "In rev-vdW-DF2's tests of this slab with Cl, CO and an adatom, a finer k-mesh than the energies' moved an energy of adsorption by up to 0.01 eV (0.5%), a wider cell (where the site was the same) by 0.01 eV (0.6%), and more held layers by 0.07 eV (3.3%), where the percentages are of those energies' mean size.", "series": ["Thermal ALD on Ru(0001) with Zn(C2H5)2, in which the metal's precursor changes", "Thermal ALD on Ru(0001) from RuCl4, in which the co-reactant changes", "Thermal ALD from RuCl4 and Zn(C2H5)2, in which the film or its face changes"], "conditions": "RuCl4 at 10 Pa for 2 s, then Zn(C2H5)2 at 100 Pa for 10 s, each followed by 5 s in vacuum. Single RuCl4 units are in equilibrium with larger molecules, which are taken to land as such units with no barrier.", "method": {"slab": "The slab was cut from the crystal at rev-vdW-DF2's lattice (a = 2.711, c = 4.276 Å), and is 6.4 Å thick, with its lowest 50% of atoms held.", "dft": "Plane-wave PAW DFT in our DFT code. Each adsorbed fragment and each step was calculated alone on a slab about 11 to 14 Å wide. Learned potentials proposed poses and paths, and rev-vdW-DF2 gave the structures and the adsorbates' harmonic vibrations. r²SCAN+rVV10, optB88-vdW and RPBE are single points on those. optB88-vdW is close kin to rev-vdW-DF2, so their agreement shows little. RPBE has no dispersion, and can leave a molecule unbound on those structures, which acts as a false barrier to its landing, so its kinetics means little for bulky precursors.", "network": "The steps were listed by rule: the loss of each ligand, the scissions of small fragments, chosen transfers of H and of ligands, and the ways to volatile products. A step outside that list may be faster. A metal complex or silane that any of our cycles doses is taken only in the pose in which it lands, even where a step makes it on the face. Some have a form that is lower by 0.2 to about 2 eV, so such a step can be far too slow. No step here joins C* to C2*, which can matter. The co-reactant by itself runs on all this cycle's steps, which depend on the precursor's ligands, so its own deposit, and whether growth counts as self-limited, can differ greatly between cycles on one face.", "rates": "Harmonic transition-state theory, on the adsorbates' own modes less a saddle's lowest, with those under 50 cm⁻¹ raised to that, and ideal gases with their full entropy. There's no tunnelling, and equivalent paths count once. Diffusion and a molecule's landing in its adsorbed state are assumed to have no barrier. An atom joins or leaves a solid, with no barrier, as a bare adatom. On a flat face a lone one usually lies well above the solid, so the last ligand may leave more easily at a real step or island. A metal atom can also do so with one of the face's O, as at a kink, and in a further run with one halogen. Either can give etching, which may or may not be real. Where DFT's layers of a compound film's own elements, or of Al or Zn, gather into islands, atoms also pass straight between those and the solids, which can speed etching as well as growth, though a step's values are a lone adatom's. Other atoms first have to leave theirs.", "simulation": "Our own mean-field rate equations, with 15 sites a nm² and nothing fitted to measurements, ran from the clean face for up to 100 cycles. Residues can go on building up for thousands, so even a growth that isn't marked as still changing may later fall, or stop. By-products never return, one with a metal, Si or B but no C or H leaves no faster than its vapour pressure in that functional allows (where it isn't also a reactant, and the calculated solids and 100 Pa of O2 can make it up; RPBE's is often many powers of ten above the others', and can give false etching), and the face keeps its structure. In a cycle, residues stay on top and block the face, and a solid that their chemical potentials favour is only noted. The precursor was also run by itself, on the steps that all its cycles on this face share, and once more with its metal's carbides, nitrides, oxides and phosphides free to grow and one atomic layer of the film within reach. Any carbon of its own can also become graphite, with no barrier, in a third such run, and in no other. In those three its own O, and its N except on a nitride, are crowded as its other fragments are. No other solid has a surface of its own, so the model can miss the growth of an oxide that ends a real window. The cycles ended sooner only where they repeated exactly, or were very slow to integrate. Any others are marked as still changing if their deposit varied by over 5% plus 0.005 atoms a nm² in the last 30, unless they swing. A swing's mean can depend on the time steps. Bare foreign adatoms that are under 1e-20 a site name no solid, unless the face also holds islands of them, or bare carbon chains. A gas whose solids weren't calculated is assumed to have another halide's vapour pressure: RuCl3 takes RuI3's. In rev-vdW-DF2 at 300 °C, 37 pairs of one metal's like chlorides, bromides and iodides, of which at least one was under 100 Pa, differed by a mean 0.8 powers of ten (6% of the free energy of vaporisation), and Mo's and Rh's fluorides by up to 4.", "crowding": "A fragment's binding weakens as in DFT's layers of it, or of one with the same two or more atoms other than H, and steeply beyond the densest, which a small cell can make too sharp for a large ligand. Any other, and NH3, is raised by the layer's spreading pressure times its van der Waals footprint, and if it's volatile by at most its binding. Any attraction in DFT's layers is left out, unless single atoms gather into islands. A gas with a calculated vapour pressure counts as volatile above 1e-4 Pa, a sharp switch that can itself start or stop the growth. Only this cycle's own layers lend their curves, so another cycle on this face may crowd the same fragment differently. A molecule that may lie on top of the layer takes almost no room, so one that evaporates slowly can pile up past a layer. A metal complex's saddle is raised as its reactants are, and any other by the mean of its two sides. There are no hydrogen bonds between unlike species, so NH3 and H2O are hindered too much. In 5678 of our rev-vdW-DF2 calculations of a fragment or a saddle in a layer of another, made after this rule was chosen, the mean rise was 0.52 eV, and 0.80 eV by this rule, whose mean error was 0.50 eV (77% of the rises' mean size). 40% of those layers were of O, CO, Cl or F, and 75% on pure metals. A full layer can jam, since a step's products need their whole size in it, which can give a false lack of growth. Growth can be very sensitive to those sizes: making one residue 7% smaller cut one cycle's a hundredfold, and giving fragments that differ only in H their own sizes, in place of one, moved some onsets by over 200 K, in several functionals alike. The model also assumes that H crowds only H, that bare metal atoms crowd only each other, that a co-reactant's own O, N, halogen, Si, B, Al or Zn species crowd only each other (but for O beside a halide or oxide precursor), and that all the rest crowd each other. In DFT's layers those groups do crowd each other. The assumption stands in for a real layer's defects and for reactions on top of it, so the groups' amounts can add up to more than a real face holds. One further run has a single group."}, "checks_against_measurements": ["This model missed our pass mark against published processes (70% of each outcome right, and temperatures within 50 K, better than guessing their median and 75% in order). So did an earlier version, whose cases guided its changes. It ran at its own doses, on flat faces, and is fitted to no case, but wasn't built blind to any. Growth counted, self-limited or not, at any temperature that the paper tried, unless one foreign solid stayed favoured. The figures are rev-vdW-DF2's. Its new cases are too few for a pass. Of 6 processes that grew the metal, it grew it in 3, but all of those are just old cases with one more dose. In 6 that grew an oxide or a nitride, it grew no metal, but nothing else either. For 7 precursors, its temperatures of decomposition were a mean 219 K from the published ones (42% of the absolute temperature; +162 K with its sign), or 120 K (23%; +40 K) if their carbon can become graphite, against 85 K for guessing their median. Many of the published ones are only upper bounds, and one is disputed. On the old cases, which are no test of the changes, it grew the metal in 19 of the 24 that did (RPBE in 4, and rev-vdW-DF2 in 2 if every adsorbate crowds every other), and wrongly in 3 of the 11 that didn't. It was off by 78 K (16%; +58 K) in 18 lowest reported temperatures of growth, against 47 K for guessing, and by 267 K (50%; +255 K) in 8 of decomposition, or 126 K (24%; +37 K) with graphite, against 86 K. Temperatures outside 50 to 650 °C count as those ends, and without graphite 9 of the 15 precursors didn't decompose below 650 °C. Most of the processes that grew the metal burn the ligands of Ru, Rh or Ir, and none confirms the model's growth from a chloride, or of a silicide or an aluminide.", "Against the tabulated enthalpies of 26 whole reactions of 12 precursors (halides, carbonyls and RuO₄), for each molecule of precursor, the mean absolute error was 1.57 eV (47% of the mean size) in rev-vdW-DF2, 1.59 (47%) in r²SCAN+rVV10, 1.94 (57%) in optB88-vdW and 1.76 (52%) in RPBE. Every one was too far uphill in every method, so the methods' spread doesn't show this error. VASP repeated three of them in all but RPBE, and was a further 0.05 to 0.36 eV uphill (2% to 13% of the error). In rev-vdW-DF2, 93 differences between them of over 0.3 eV (5.1 on average) were 15% off, and 95% had the right sign. So rev-vdW-DF2 missed our pass mark (0.5 eV and 15%). For 3 that burn two precursors' ligands, the mean absolute error was 5.53 eV (8.9% of the mean size) in rev-vdW-DF2, 4.46 (7.1%) in r²SCAN+rVV10, 5.67 (9.1%) in optB88-vdW and 4.88 (7.8%) in RPBE. So rev-vdW-DF2 missed our pass mark (the same).", "Against 15 barriers of small molecules on Ru, Rh, Ir and NiAl, derived from measurements (three are those of functionals that match molecular beams, one of them RPBE), the mean absolute error was 0.41 eV (46% of the mean size) in rev-vdW-DF2, 0.50 (55%) in r²SCAN+rVV10, 0.35 (39%) in optB88-vdW and 0.16 (18%) in RPBE. On average rev-vdW-DF2 put the 7 from the gas 0.56 eV (77%) too low, the 5 splittings on the surface 0.29 eV (31%) too low and the 3 recombinations 0.28 eV (22%) too high. In rev-vdW-DF2, 29 differences between them of over 0.2 eV (0.87 on average) were 58% off, and 86% had the right sign. So rev-vdW-DF2 missed our pass mark (0.2 eV and 25%, with differences under 50% off and 85% right in sign). RPBE met it. Trends between faces are barely tested. No measured case had a halogen, a precursor or a large ligand, or was on Mo or a silicide.", "Against 9 binding energies of H, O and small molecules on Ru, Rh and Ir, derived from measurements, the mean absolute error was 0.33 eV (29% of the mean size) in rev-vdW-DF2, 0.49 (43%) in r²SCAN+rVV10, 0.33 (29%) in optB88-vdW and 0.29 (25%) in RPBE. In rev-vdW-DF2, all of them were too strong. RPBE's error is mostly that of NH₃ and two alkanes, which it binds too weakly or not at all. In rev-vdW-DF2, 7 differences between them of over 0.2 eV (0.61 on average) were 25% off, and 100% had the right sign. So rev-vdW-DF2 missed our pass mark (0.2 eV and 25%, with differences under 50% off and 85% right in sign). Trends between faces are barely tested. No measured case had a halogen, a precursor or a large ligand, or was on Mo or a compound."], "this_network": {"fragments": 35, "steps": {"with a saddle": 42, "with no saddle on their lowest proposed path": 3, "with an estimated top": 6, "dropped, since a fragment of theirs falls apart by itself": 4}, "layers": 9}, "how_steps_are_given": "Each functional's list is the reaction energy and the barrier (electronic, in eV), and log10 of the rate constant per second at 200, 300 and 400 °C. All are for the bare face, and count from reactants that lie apart, so crowding changes them. A rate is the constant times each reactant's coverage, and a landing's is for one site at its dose's pressure. The bonds and the prefactor are rev-vdW-DF2's, and the prefactor goes with the electronic barrier at 300 °C. The lists of fastest steps rank only scissions, chosen transfers and desorption, and not additions or most other reverse steps, which may be faster.", "cycle": {"simulation": "rev-vdW-DF2's at 200 °C", "outcome": "self-limited growth, with solid C favoured", "its last cycle's balance for each Ru atom, to two figures, without traces but with side reactions, which an endless supply of gas can make huge": "0.046 [RuCl4]2(g) + 40 Zn(C2H5)2(g) + 0.91 RuCl4(g) → Ru(s) + 1.8 Zn(C2H5)Cl(g) + 1.1 ZnCl2(g) + 37 Zn(g) + 77 C2H4(g) + 0.38 C2H6(g) + 0.67 C2H2(g) + 39 H2(g)", "doubt": "For its gases to leave at 200 °C, the model's crowding has to weaken their binding: C2H2's by at least 1.5 eV. On a real face they may stay, or react in another way.", "route": "One closed route along that cycle's net flows, for one unit of Ru. Others run beside it, so its net reaction needn't be the balance.", "net": {"reaction": "4 Zn(C2H5)2(g) + RuCl4(g) → Ru(s) + 4 Zn(C2H5)Cl(g) + 4 C2H4(g) + 2 H2(g)", "electronic energy, and free energy at 200, 300 and 400 °C with each gas at 1 bar, in eV": {"rev-vdW-DF2": [-2.46, -6.19, -6.85, -7.51], "r²SCAN+rVV10": [-2.13, -5.86, -6.52, -7.18], "optB88-vdW": [-2.42, -6.16, -6.82, -7.47], "RPBE": [-2.53, -6.27, -6.93, -7.58]}, "agreement": "The functionals agree on the sign at 300 °C, where they differ by up to 0.41 eV, or 6% of its mean size.", "by_other_methods": {"about": "Enthalpy at 298 K, partly from measurement. The gases and the solid's free atoms are in each method, in Gaussians, with rev-vdW-DF2's vibrations. The atoms condense by their elements' measured enthalpies of sublimation (CRC Handbook, 2000), and a compound forms from its elements in rev-vdW-DF2. It has no spin–orbit coupling, whose lowering of a heavy atom would put deposition further downhill. No rate or simulation uses it. Against the tabulated enthalpies of 12 reductions of gaseous halides and oxides by H₂, the mean absolute error was 0.46 eV (20% of the mean size) in ωB97M-V, 0.55 (23%) in ωB97M(2) and 0.35 (15%) in CCSD(T). So ωB97M-V missed our pass mark (0.5 eV and 15%). On the 26 reactions by which the slabs' methods were checked, the mean absolute error was 0.72 eV (21% of the mean size) in ωB97M-V, 0.85 (25%) in ωB97M(2) and 0.32 (9.4%) in CCSD(T). On the 3 that burn ligands, the mean absolute error was 1.68 eV (2.7% of the mean size) in ωB97M-V, 1.68 (2.7%) in ωB97M(2) and 0.32 (2.1%) in CCSD(T) (on the 1 that gave a value). No scored case had Rh or Ir.", "enthalpy_at_25_°C_eV": {"CCSD(T)": -3.9, "ωB97M-V": -4.05, "ωB97M(2)": -3.52}}}, "doses": [{"dose": "RuCl4", "sum": "RuCl4(g) + 2 Zn(C2H5)* + Zn* → Ru(s) + 2 Zn(C2H5)Cl(g) + ZnCl2*", "steps": [{"step": "RuCl4(g) → RuCl4*", "rev-vdW-DF2": [-6.16, 0.0, 3.7, 3.7, 3.6], "r²SCAN+rVV10": [-6.74, 0.0, 3.3, 3.7, 3.6], "optB88-vdW": [-6.04, 0.0, 3.7, 3.7, 3.6], "RPBE": [-3.91, 0.0, 3.7, 3.7, 3.6]}, {"step": "RuCl4* + Zn* → RuCl3* + ZnCl*", "note": "Its top is the highest of several saddles.", "rev-vdW-DF2": [0.57, 4.8, 6.3, 7.4], "r²SCAN+rVV10": [0.64, 0.82, 4.9, 6.4, 7.5], "optB88-vdW": [0.51, 0.77, 5.4, 6.9, 7.9], "RPBE": [0.0, 0.36, 9.8, 10.5, 11.0], "bonds_at_the_saddle": "Ru–Cl 5.38 Å, Cl–Zn 2.13 Å", "log10_prefactor": 13.7}, {"step": "RuCl3* → RuCl2* + Cl*", "note": "Its lowest proposed path had no saddle. Any further barrier is the height of a pose on that path over the lowest one.", "rev-vdW-DF2": [-0.9, 0.0, 13.0, 13.0, 12.9], "r²SCAN+rVV10": [-1.03, 0.0, 13.0, 13.1, 13.1], "optB88-vdW": [-0.86, 0.0, 13.0, 12.9, 12.8], "RPBE": [-0.96, 0.0, 12.9, 12.8, 12.7], "log10_prefactor": 13.0}, {"step": "RuCl2* → RuCl* + Cl*", "rev-vdW-DF2": [-0.32, 0.3, 9.5, 10.0, 10.4], "r²SCAN+rVV10": [-0.29, 0.32, 9.3, 9.9, 10.3], "optB88-vdW": [-0.29, 0.33, 9.2, 9.8, 10.2], "RPBE": [-0.48, 0.38, 8.6, 9.3, 9.8], "bonds_at_the_saddle": "Ru–Cl 3.02 Å", "log10_prefactor": 12.7}, {"step": "RuCl* → Ru* + Cl*", "rev-vdW-DF2": [-0.14, 0.43, 7.8, 8.6, 9.1], "r²SCAN+rVV10": [-0.18, 0.39, 8.2, 8.9, 9.4], "optB88-vdW": [-0.07, 0.47, 7.3, 8.2, 8.8], "RPBE": [0.21, 0.77, 4.1, 5.5, 6.5], "bonds_at_the_saddle": "Ru–Cl 2.69 Å", "log10_prefactor": 12.3}, {"step": "Zn(C2H5)* + Cl* → Zn(C2H5)Cl(g)", "times": "2", "note": "No minimum was found for Zn(C2H5)Cl*, whose pieces stand for it.", "rev-vdW-DF2": [2.38, 2.38, -8.4, -4.1, -1.2], "r²SCAN+rVV10": [2.68, 2.68, -11.6, -6.8, -3.5], "optB88-vdW": [2.34, 2.34, -8.0, -3.8, -0.9], "RPBE": [1.31, 1.31, 3.0, 5.2, 6.8], "log10_prefactor": 16.8}, {"step": "ZnCl* + Cl* → ZnCl2*", "note": "Its lowest proposed path had no saddle. Any further barrier is the height of a pose on that path over the lowest one. In DFT further bonds parted beyond its top.", "rev-vdW-DF2": [0.67, 0.67, 6.1, 7.4, 8.3], "r²SCAN+rVV10": [0.66, 0.66, 6.2, 7.5, 8.4], "optB88-vdW": [0.61, 0.61, 6.8, 8.0, 8.8], "RPBE": [0.86, 0.86, 4.1, 5.8, 7.0], "log10_prefactor": 13.3}, {"step": "Ru* → Ru(s)", "reaction_energy_eV": {"rev-vdW-DF2": -1.34, "r²SCAN+rVV10": -1.37, "optB88-vdW": -1.26, "RPBE": -1.24}}]}, {"dose": "Zn(C2H5)2", "sum": "4 Zn(C2H5)2(g) + ZnCl2* → 2 Zn(C2H5)Cl(g) + 2 Zn(C2H5)* + Zn* + 4 C2H4(g) + 2 H2(g)", "steps": [{"step": "Zn(C2H5)2(g) → Zn(C2H5)* + C2H5*", "times": "4", "note": "No minimum was found for Zn(C2H5)2*, whose pieces stand for it.", "rev-vdW-DF2": [-2.38, 0.0, 4.9, 4.8, 4.8], "r²SCAN+rVV10": [-2.72, 0.0, 4.9, 4.8, 4.8], "optB88-vdW": [-2.3, 0.0, 4.9, 4.8, 4.8], "RPBE": [-1.11, 0.0, 4.9, 4.8, 4.8]}, {"step": "ZnCl2* → ZnCl* + Cl*", "note": "Its lowest proposed path had no saddle. Any further barrier is the height of a pose on that path over the lowest one. In DFT further bonds parted beyond its top.", "rev-vdW-DF2": [-0.67, 0.0, 13.0, 13.1, 13.1], "r²SCAN+rVV10": [-0.66, 0.0, 13.0, 13.1, 13.1], "optB88-vdW": [-0.61, 0.0, 13.0, 13.1, 13.1], "RPBE": [-0.86, 0.0, 13.0, 13.1, 13.1], "log10_prefactor": 13.1}, {"step": "C2H5* → C2H4* + H*", "times": "4", "rev-vdW-DF2": [-0.46, 0.22, 11.5, 11.7, 11.9], "r²SCAN+rVV10": [-0.55, 0.18, 12.0, 12.1, 12.2], "optB88-vdW": [-0.34, 0.33, 10.4, 10.8, 11.1], "RPBE": [-0.21, 0.41, 9.6, 10.1, 10.5], "bonds_at_the_saddle": "C–H 1.49 Å", "log10_prefactor": 13.7}, {"step": "C2H4* → C2H4(g)", "times": "4", "rev-vdW-DF2": [1.45, 1.45, 1.4, 4.1, 6.0], "r²SCAN+rVV10": [1.72, 1.72, -1.5, 1.7, 3.9], "optB88-vdW": [1.28, 1.28, 3.3, 5.6, 7.3], "RPBE": [0.53, 0.53, 11.2, 12.2, 12.9], "log10_prefactor": 16.9}, {"step": "ZnCl* → Zn* + Cl*", "rev-vdW-DF2": [-0.64, 0.0, 11.9, 11.9, 11.9], "r²SCAN+rVV10": [-0.61, 0.01, 11.7, 11.7, 11.7], "optB88-vdW": [-0.55, 0.0, 11.8, 11.8, 11.8], "RPBE": [-0.12, 0.35, 8.0, 8.7, 9.2], "bonds_at_the_saddle": "Zn–Cl 2.46 Å", "log10_prefactor": 11.9}, {"step": "Zn(C2H5)* + Cl* → Zn(C2H5)Cl(g)", "times": "2", "values": "as above"}, {"step": "2 H* → H2*, with no saddle by assumption", "times": "2", "note": "Many starts of H2* fell apart as they relaxed on the learned potential PET-MAD, so the simulation lets it split and rejoin with no saddle, beside any path that has one. DFT didn't test that.", "reaction_energy_eV": {"rev-vdW-DF2": 0.71, "r²SCAN+rVV10": 0.77, "optB88-vdW": 0.67, "RPBE": 0.66}}, {"step": "H2* → H2(g)", "times": "2", "rev-vdW-DF2": [0.52, 0.52, 9.1, 9.9, 10.5], "r²SCAN+rVV10": [0.69, 0.69, 7.3, 8.5, 9.3], "optB88-vdW": [0.44, 0.44, 9.9, 10.6, 11.1], "RPBE": [0.28, 0.28, 11.6, 12.0, 12.3], "log10_prefactor": 14.5}]}]}, "competing_reactions": {"fastest_steps_of_each_reactant_and_ligand": {"RuCl4*": [{"step": "RuCl4* → RuCl3* + Cl*, with no saddle by assumption", "note": "Many starts of RuCl4* fell apart as they relaxed on the learned potential PET-MAD, so the simulation lets it split and rejoin with no saddle, beside any path that has one. DFT didn't test that.", "reaction_energy_eV": {"rev-vdW-DF2": -0.07, "r²SCAN+rVV10": 0.03, "optB88-vdW": -0.04, "RPBE": -0.12}}, {"step": "RuCl4* → RuCl3* + Cl*", "note": "In DFT further bonds parted beyond its top.", "rev-vdW-DF2": [-0.07, 0.25, 10.5, 11.0, 11.3], "r²SCAN+rVV10": [0.03, 0.3, 10.0, 10.5, 10.9], "optB88-vdW": [-0.04, 0.27, 10.3, 10.8, 11.1], "RPBE": [-0.12, 0.28, 10.2, 10.7, 11.1], "bonds_at_the_saddle": "Ru–Cl 3.30 Å", "log10_prefactor": 13.2}, {"step": "RuCl4* + Zn* → RuCl3* + ZnCl*", "values": "as above"}, {"step": "RuCl4* → RuCl4(g)", "rev-vdW-DF2": [6.16, 6.16, -46.6, -35.3, -27.4], "r²SCAN+rVV10": [6.74, 6.74, -52.7, -40.4, -31.8], "optB88-vdW": [6.04, 6.04, -45.3, -34.3, -26.5], "RPBE": [3.91, 3.91, -22.6, -15.5, -10.6], "log10_prefactor": 18.9}], "C2H5*": [{"step": "C2H5* → CH3CH* + H*", "rev-vdW-DF2": [-0.45, 0.23, 11.6, 11.9, 12.1], "r²SCAN+rVV10": [-0.49, 0.23, 11.7, 11.9, 12.1], "optB88-vdW": [-0.38, 0.29, 11.0, 11.4, 11.6], "RPBE": [-0.38, 0.28, 11.1, 11.5, 11.7], "bonds_at_the_saddle": "C–H 1.54 Å", "log10_prefactor": 13.9}, {"step": "C2H5* → C2H4* + H*", "values": "as above"}, {"step": "C2H5* → CH2* + CH3*", "rev-vdW-DF2": [-0.36, 0.95, 4.2, 5.9, 7.0], "r²SCAN+rVV10": [-0.47, 0.98, 3.9, 5.6, 6.8], "optB88-vdW": [-0.24, 0.99, 3.8, 5.5, 6.7], "RPBE": [-0.11, 1.09, 2.8, 4.6, 6.0], "bonds_at_the_saddle": "C–C 2.01 Å", "log10_prefactor": 14.2}]}, "the_precursor_alone": {"about": "One dose and purge of the precursor on the clean face at 400 °C, in rev-vdW-DF2's simulation.", "gases_given_off_less_taken_up_per_nm2": {"Cl2(g)": 74, "RuCl4(g)": -39, "RuCl3(g)": 0.03, "Cl(g)": 0.0052}, "left_on_each_nm2": {"Cl*": 7.8}, "doubt": "For its gases to leave at 400 °C, the model's crowding has to weaken their binding: Cl2's by at least 2.9 eV. On a real face they may stay, or react in another way.", "one_of_its_routes": "RuCl4(g) → Ru(s) + 2 Cl2(g)", "steps": [{"step": "RuCl4(g) → RuCl4*", "values": "as above"}, {"step": "RuCl4* → RuCl3* + Cl*, with no saddle by assumption", "values": "as above"}, {"step": "RuCl3* → RuCl2* + Cl*", "values": "as above"}, {"step": "RuCl2* → RuCl* + Cl*", "values": "as above"}, {"step": "RuCl* → Ru* + Cl*", "values": "as above"}, {"step": "2 Cl* → Cl2(g)", "times": "2", "note": "No minimum was found for Cl2*, whose pieces stand for it.", "rev-vdW-DF2": [5.22, 5.22, -38.9, -29.4, -22.7], "r²SCAN+rVV10": [5.78, 5.78, -44.9, -34.3, -26.9], "optB88-vdW": [5.14, 5.14, -38.1, -28.7, -22.1], "RPBE": [4.19, 4.19, -28.0, -20.4, -15.0], "log10_prefactor": 16.5}, {"step": "Ru* → Ru(s)", "values": "as above"}]}, "by_thermodynamics": {"about": "Each reactant's most favourable overall reaction by itself or with the film, whatever its rate, among the calculated solids and this network's gases, by rev-vdW-DF2's free energy at 300 °C.", "RuCl4": {"reaction": "RuCl4(g) → 1/2 [RuCl4]2(g)", "electronic energy, and free energy at 200, 300 and 400 °C with each gas at 1 bar, in eV": {"rev-vdW-DF2": [-0.55, -0.12, -0.04, 0.04], "r²SCAN+rVV10": [-0.65, -0.22, -0.14, -0.06], "optB88-vdW": [-0.56, -0.13, -0.04, 0.04], "RPBE": [-0.13, 0.3, 0.38, 0.46]}, "agreement": "The functionals disagree on the sign at 300 °C, where they differ by up to 0.52 eV, or 347% of its mean size."}, "Zn(C2H5)2": {"reaction": "1/3 Ru(s) + Zn(C2H5)2(g) → 1/3 RuZn3(s) + 3/2 C(s) + 5/2 CH4(g)", "electronic energy, and free energy at 200, 300 and 400 °C with each gas at 1 bar, in eV": {"rev-vdW-DF2": [-2.44, -3.19, -3.33, -3.46], "r²SCAN+rVV10": [-2.72, -3.47, -3.61, -3.74], "optB88-vdW": [-2.44, -3.19, -3.33, -3.46], "RPBE": [-2.0, -2.76, -2.9, -3.03]}, "agreement": "The functionals agree on the sign at 300 °C, where they differ by up to 0.71 eV, or 22% of its mean size."}}, "decomposition_in_the_gas": {"method": "Single points in Gaussian bases in our DFT code, on PBE0-D3(BJ) structures, for the single steps that a search with the learned potential OrbMol-v2 found likeliest. Saddles have transition-state theory's rates, and bonds that break without one a ceiling, from rejoining at every collision. The rates are for 10 Pa of the vapour in 100 Pa of N2, and are forward ones alone, so less is lost where the products rejoin. Surfaces, chains and routes of several steps aren't counted, and can be far faster. Against 5 measured rates of silanes' and aluminium alkyls' eliminations at high pressure, the rates were off by a mean factor of 18.1 in ωB97M-V, 19.8 in PBE0-D3(BJ) and 86.0 in r²SCAN-D4. As free-energy barriers, in ωB97M-V, 8 differences between them of over 0.2 eV (0.68 on average) were 29% off, and 100% had the right sign. So ωB97M-V missed our pass mark (tenfold, with differences under 50% off and 85% right in sign). No transition metal's rate was checked, nor the slowing at low pressure. These rates aren't in the simulation.", "RuCl4": {"fastest_at_400_°C": "RuCl4 → RuCl3 + Cl", "doubts": ["Some of these results are doubtful; see the notes after them."], "log10 of a ceiling on the calculated channels' forward rate per second at 200, 300 and 400 °C": {"ωB97M-V": [-10.2, -6.2, -3.5], "PBE0-D3(BJ)": [-10.6, -6.5, -3.8], "r²SCAN-D4": [-12.3, -7.9, -4.9], "ωB97M(2)": [-12.5, -8.1, -5.0], "CCSD(T)": [-9.8, -5.9, -3.2]}, "notes_on_the_results": {"doubts": ["The fastest channel, RuCl4 → RuCl3 + Cl, needs a change of spin, so its real rate may be lower by many powers of ten."]}}, "Zn(C2H5)2": {"fastest_at_400_°C": "Zn(C2H5)2 → Zn(C2H5) + C2H5", "doubts": ["The total lacks Zn(C2H5)2 → Zn(CH3CH) + C2H6, which has no rate but may be faster."], "log10 of a ceiling on the calculated channels' forward rate per second at 200, 300 and 400 °C": {"ωB97M-V": [-8.5, -4.7, -1.7], "PBE0-D3(BJ)": [-8.0, -4.0, -0.7], "r²SCAN-D4": [-6.4, -2.9, 0.0], "ωB97M(2)": [-8.7, -5.0, -2.1], "CCSD(T)": [-8.4, -4.7, -2.1]}}}}, "simulated_growth": {"about": "Simulated every 25 °C. Growth is the metal's atoms a nm² in the last cycle, and counts from 0.15. It's unlimited, as in chemical vapour deposition, if it's over 30 or if a dose of the precursor by itself still deposits over a quarter as much after 200 to 1,900 s of it, on the shared steps, which lack any traps or routes that this cycle's add. That deposit may then still be changing, by tenfold or more. What one reactant deposits otherwise is named at about that share, and etching is a net loss of the metal. Such rates assume an endless supply of gas. Self-limited growth needn't be saturated, since the cycle may clear the residues that stop a reactant by itself. A window is where growth is self-limited, the metal's share of the deposit is within 9 at.% of the film's, the precursor doesn't go on depositing with its residues, and no foreign solid is named. One is named only if it's favoured at the end of every dose (in unlimited growth, of the precursor's), among the elements and the incomplete set of compounds, nearly all binary, that were calculated. The face also has to hold over one atom a nm² of each of its foreign elements, even if only in whole ligands, so a solid may be favoured within a window too. Of several, the one that gains most for each of its atoms is named, though another may be more stable. All four functionals put every checked deposition from a halide, a carbonyl or RuO4 too far uphill, by about half of its enthalpy's mean size, so a lack of growth, or etching, may be false even where they agree.", "doubt": "In r²SCAN+rVV10 the equations couldn't be integrated at some temperatures up to 400 °C, which count as giving no growth. RuCl3 (which is assumed to be as volatile as RuI3) or Zn or ZnCl2 leaves as fast as its vapour pressure in the model allows at 100 and 400 to 600 °C in rev-vdW-DF2; 125, 200 to 275 and 325 to 650 °C in r²SCAN+rVV10; 75 to 175 and 425 to 650 °C in optB88-vdW. That rate is an upper bound, and the pressure can be several powers of ten off, so any etching, onset or end of growth there is unsure. Each functional takes free RuCl4 at its own lowest spin, with 0 unpaired electrons in rev-vdW-DF2, but 4 in r²SCAN+rVV10. On the face they all began from rev-vdW-DF2's spin, so one that favours another may bind it too weakly, by up to several tenths of an eV. At 125 °C in r²SCAN+rVV10, where no growth is given, Ru starts to deposit within 200 more cycles, though perhaps not as the pure film. A functional was run so long at one temperature at most, so growth may start late at others too.", "rev-vdW-DF2": {"outcomes": {"50 °C": "no growth of Ru, with solid C favoured; the co-reactant by itself, from the clean face, goes on depositing its own metal", "75 °C": "self-limited growth, with solid C favoured", "100 °C": "no growth of Ru, with solid C favoured", "125 to 300 °C": "self-limited growth, with solid C favoured", "325 to 650 °C": "unlimited growth, with solid C favoured"}, "°C": [100, 150, 200, 250, 300, 350, 400], "Ru in a cycle": [0.045, 3.5, 11, 10, 9.0, 8.3, 19], "Ru from the precursor alone": [0, 0, 0.057, 0.77, 2.0, 5.7, 37], "at_50_°C_where_the_cycles_give_no_growth": {"left_on_each_nm2": {"Zn*": 16, "CH3C*": 5.2, "Zn(C2H5)*": 3.9, "H*": 3.6}, "most_limiting_step": "The face is still slowly filling with Cl, of which the doses remove less than they bring."}}, "r²SCAN+rVV10": {"outcomes": {"50 to 125 °C": "no growth of Ru, with solid C favoured; the co-reactant by itself, from the clean face, goes on depositing its own metal", "150 to 275 °C": "the cycles deposit an excess of the co-reactant's metal, off the film's composition, with solid C favoured; the co-reactant by itself, from the clean face, goes on depositing its own metal", "300 °C": "the equations couldn't be integrated", "325 to 425 °C": "the cycles deposit an excess of the co-reactant's metal, off the film's composition, with solid C favoured; the co-reactant by itself, from the clean face, goes on depositing its own metal", "450 to 625 °C": "unlimited growth, off the film's composition, with solid C favoured; the co-reactant by itself, from the clean face, goes on depositing its own metal", "650 °C": "unlimited growth, with solid C favoured"}, "°C": [100, 150, 200, 250, 350, 400], "Ru in a cycle": [0.018, 0.17, 4.5, 19, 16, 16], "Zn in a cycle": [-0.018, 700, 7000, 7600, 38000, 120000], "Ru from the precursor alone": [0, 0, 0, 0.027, 1.6, 2.3], "atoms from Zn(C2H5)2 alone, in one dose after a long exposure of the clean face": [310, 320, 4200, 7100, 38000, 120000], "earlier_cycles_that_did_grow_where_the_last_doesn't,_if_ten_or_more": {"125 °C": 27}, "at_125_°C_where_the_cycles_give_no_growth": {"left_on_each_nm2": {"Zn*": 16, "ZnCl*": 5.0, "CH*": 4.2, "RuCl4*": 2.7}, "Ru in a cycle, as the mean of the last 20 of 200 more": 0.19, "most_limiting_step": "None was confirmed. Making ZnCl2* → ZnCl2(g) ten times faster both ways raises the growth a few cycles later from 0.045 to 0.17, the most of 9 tried that pile up no residue, but that gain fades. Over the last 20 of 200 more cycles the mean growth is 0.19 with that haste, and 0.19 without. No other step was followed so long."}}, "optB88-vdW": {"outcomes": {"50 °C": "growth; the co-reactant by itself, from the clean face, goes on depositing its own metal", "75 °C": "the cycles deposit an excess of the co-reactant's metal, off the film's composition, with solid C favoured", "100 to 300 °C": "self-limited growth, with solid C favoured", "325 to 650 °C": "unlimited growth, with solid C favoured"}, "°C": [100, 150, 200, 250, 300, 350, 400], "Ru in a cycle": [1.3, 6.1, 11, 9.5, 7.7, 3.4, 11], "Ru from the precursor alone": [0, 0, 0.038, 0.6, 1.8, 3.7, 22], "still_changing_in_the_last_cycle": "50 °C"}, "RPBE": {"outcomes": {"50 to 125 °C": "self-limited growth, with solid C favoured", "150 °C": "no growth of Ru", "175 to 400 °C": "self-limited growth, with solid C favoured", "425 to 650 °C": "unlimited growth, with solid C favoured"}, "°C": [100, 150, 200, 250, 300, 350, 400], "Ru in a cycle": [5.1, 0, 4.5, 0.23, 0.43, 0.52, 0.6], "Ru from the precursor alone": [0, 0, 0, 0, 0, 0, 0.062]}, "rev-vdW-DF2, if every adsorbate crowds every other": {"50 to 200 °C": "no growth of Ru", "225 to 450 °C": "unlimited growth", "475 to 650 °C": "unlimited growth, with solid C favoured"}, "rev-vdW-DF2, if a metal atom can join or leave the film with one halogen, as at a kink": {"50 °C": "no growth of Ru, with solid C favoured; the co-reactant by itself, from the clean face, goes on depositing its own metal", "75 °C": "self-limited growth, with solid C favoured", "100 °C": "no growth of Ru, with solid C favoured", "125 to 275 °C": "self-limited growth, with solid C favoured", "300 to 650 °C": "unlimited growth, with solid C favoured"}}, "one_simulated_cycle": {"about": "Cycle 3 of rev-vdW-DF2's simulation at 200 °C, on each nm². Only the largest amounts are given.", "doses": [{"dose": "RuCl4", "gases_given_off_less_taken_up": {"ZnCl2(g)": 12, "RuCl4(g)": -10, "C2H2(g)": 6.3, "Zn(C2H5)Cl(g)": 4.0, "[RuCl4]2(g)": -0.53}, "left_after_its_purge": {"ZnCl2*": 3.4, "RuCl4*": 2.3, "CH*": 2.1, "Cl*": 0.81, "CHC*": 0.25, "C2*": 0.15}}, {"dose": "Zn(C2H5)2", "gases_given_off_less_taken_up": {"C2H4(g)": 880, "Zn(C2H5)2(g)": -450, "H2(g)": 450, "Zn(g)": 420, "Zn(C2H5)Cl(g)": 17, "C2H6(g)": 4.3, "C2H2(g)": 1.3}, "left_after_its_purge": {"Zn*": 16, "CH*": 14, "Zn(C2H5)*": 4.0, "CHC*": 0.63, "H*": 0.084}}]}, "simulated_window_up_to_400_°C": {"rev-vdW-DF2": "none", "r²SCAN+rVV10": "none", "optB88-vdW": "none", "RPBE": "none", "agreement": "No functional has one.", "rev-vdW-DF2, if every adsorbate crowds every other": "none", "rev-vdW-DF2, if a metal atom can join or leave the film with one halogen, as at a kink": "none", "self-limited growth, without the window's other conditions": {"rev-vdW-DF2": "75 and 125 to 300 °C", "r²SCAN+rVV10": "none", "optB88-vdW": "100 to 300 °C", "RPBE": "50 to 125 and 175 to 400 °C"}}}